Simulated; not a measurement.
{"material": "Os(0001) on La₂SiO₅(−101) (X1 oxyorthosilicate structure)", "family": "metal films on oxides and halides", "design": {"metal": "Os(0001)", "substrate": "La2SiO5(-101)"}, "interface": "Os(0001) on La₂SiO₅(−101) (X1 oxyorthosilicate structure)", "metal_structure": "hcp", "model": "A clean film on a clean face, at 0 K. It is strained to a common cell with at least six of its atoms to a layer, and never to a smaller one or a multiple of that, even where the two lattices match, so it usually meets the face at many different sites. The work of adhesion is the work to part them, or twice the metal's surface energy if that is less. The contact angle follows from it by the Young–Dupré equation.", "method": "r²SCAN+rVV10 with PAW at 450 eV, in the DFT code. The learned potential PET-MAD searched for the face's reconstruction and the film's placing, and DFT relaxed the lowest that it found, with the ceramic's lower half held and the film's outer layers rigid. There is no dipole correction. Each material's crystal and surface energy, and an insulator's band edges, were calculated once beforehand, and aren't among this design's timed runs.", "check_against_measurements": {"summary": "The work of adhesion was compared with published wetting, mostly read at second hand (Harding 1970, Ogino 1973, Li 1992, Gladkikh 2015, and others). Nearly all is of liquid drops, whose works were divided by 0.78, the median ratio of the liquids' measured tensions to the calculated surface energies. On 46 pairs, changes were 0.73 J/m² off, against 0.84 for predicting none, but changes of substrate alone were no better than predicting none, and Fe, Co and Ni on silica came out about 1 J/m² too low. So the least change is supported only for a change of metal. A single contact angle, fitted to all pairs, does better, at 0.60. Pairs that reacted in the laboratory were left out, though some are allowed here, such as Ti on MgO. The angle was not scored, and the height and the barrier are unchecked. Three pairs that were found later, on Y₂O₃ and BaTiO₃, were missed by 0.4 to 0.6 J/m², and leave those figures nearly as they are. Only 16 of the listed crystals were compared, so the rest are unchecked, as are films of Sb, Bi and compounds.", "properties": {"work of adhesion": {"bar": "missed, with an error in a change of 0.73 J/m² where at most 0.45 was allowed, and 73% of signs right where 80% were needed", "least_change_taken_as_resolved": "0.8 J/m²"}}, "failed": {"a work of adhesion's change between two substrates": "an error in a change of 0.68 J/m², against a bar of 0.45 and 0.60 for predicting no change"}}, "work_of_adhesion_J_per_m2": 1.31, "work_to_part_J_per_m2": 1.31, "work_to_part_before_sides_relax_J_per_m2": 1.65, "work_to_part_by_PET_MAD_J_per_m2": 0.91, "given_back_as_sides_relax_J_per_m2": {"film": 0.07, "ceramic": 0.27}, "contact_angle_degrees": 130, "metal_surface_energy_J_per_m2": 3.64, "ceramic_surface_energy_mean_of_both_faces_J_per_m2": 0.92, "first_layer_above_highest_ceramic_atom_angstrom": 2.11, "first_layer_to_nearest_ceramic_atom": {"Os–O": {"least_angstrom": 2.09, "mean_angstrom": 2.95, "film_atoms": 11, "film_atoms_near_the_least": 4, "near_means_within_angstrom": 0.35}, "Os–La": {"least_angstrom": 3.07, "mean_angstrom": 3.57, "film_atoms": 11, "film_atoms_near_the_least": 2, "near_means_within_angstrom": 0.35}, "Os–Si": {"least_angstrom": 3.34, "mean_angstrom": 4.01, "film_atoms": 11, "film_atoms_near_the_least": 4, "near_means_within_angstrom": 0.35}}, "in_the_top_angstrom_of_a_cell_of_the_bare_face": "5 O and 2 La", "area_angstrom2": 72.4, "film_principal_strains": [0.046, -0.025], "angle_as_laid_between_film_shortest_in_plane_bond_and_face_shortest_repeat_degrees": 18.0, "k_mesh": [4, 3, 1], "electron_barrier_with_HSE06_edges_eV": 3.24, "ceramic_HSE06_gap_on_its_mesh_eV": 6.28, "barrier_range_over_the_middle_atoms_eV": 0.35, "barrier_definition": "The bulk's HSE06 conduction edge, lined up on the electrostatic potential at the slab's middle atoms, less the slab's r²SCAN+rVV10 Fermi level. The range is the span of those atoms' line-ups. That span is between single sites of a thin, relaxed slab, and isn't the mean's error. In 173 test designs the innermost atoms alone moved the mean by at most about 0.25 eV.", "bulk_HSE06_and_r2SCAN_edges_seconds_on_16_CPUs": 377, "crystals": ["La₂SiO₅ is indexed in P21/c, with a = 9.288 Å, b = 7.463 Å, c = 7.031 Å, β = 108.5°, as DFT relaxed it. It started from the Materials Project's entry mp-5152, which PET-MAD relaxed first."], "structure_relaxed_by_PET_MAD": {"cell_angstrom": [[0.0, 7.463, 0.0], [-9.705, 0.0, 0.0], [0.0, 0.0, 31.211]], "elements": ["O", "O", "O", "O", "O", "La", "La", "Si", "Si", "La", "La", "O", "O", "O", "O", "O", "O", "O", "O", "O", "O", "La", "La", "Si", "Si", "La", "La", "O", "O", "O", "O", "O", "O", "O", "O", "O", "O", "La", "La", "Si", "Si", "La", "La", "O", "O", "O", "O", "O", "O", "O", "O", "O", "O", "La", "La", "Si", "Si", "La", "La", "O", "O", "O", "O", "O", "Os", "Os", "Os", "Os", "Os", "Os", "Os", "Os", "Os", "Os", "Os", "Os", "Os", "Os", "Os", "Os", "Os", "Os", "Os", "Os", "Os", "Os", "Os", "Os", "Os", "Os", "Os", "Os", "Os", "Os", "Os", "Os", "Os", "Os", "Os", "Os", "Os", "Os", "Os", "Os", "Os", "Os", "Os", "Os"], "positions_angstrom": [[-1.15, 0.616, 5.5], [-4.599, 3.894, 5.762], [-7.136, 2.738, 5.928], [-2.465, 5.598, 6.047], [-7.154, 6.542, 6.165], [-2.511, 2.685, 6.361], [-8.574, 0.905, 6.425], [-1.699, 6.926, 6.542], [-5.698, 3.066, 6.633], [-8.412, 4.7, 6.858], [-4.842, 6.151, 6.825], [-0.263, 2.878, 7.126], [-4.922, 1.775, 7.206], [-0.341, 6.518, 7.402], [-2.771, 0.322, 7.454], [-6.142, 4.211, 7.765], [-2.663, 3.203, 8.635], [-6.057, 7.144, 8.937], [-8.469, 0.986, 8.927], [-3.936, 5.603, 9.116], [-8.627, 4.664, 9.195], [-3.975, 1.092, 9.443], [-0.358, 2.798, 9.576], [-3.194, 4.318, 9.734], [-7.126, 0.577, 9.789], [-0.274, 6.537, 9.946], [-6.35, 4.889, 10.086], [-1.666, 0.945, 10.34], [-6.379, 1.868, 10.385], [-1.83, 4.703, 10.556], [-4.241, 3.455, 10.637], [-7.688, 6.955, 10.896], [-4.104, 0.536, 11.843], [-7.568, 4.029, 12.12], [-0.24, 2.734, 12.175], [-5.362, 5.583, 12.312], [-0.451, 6.525, 12.377], [-5.431, 2.615, 12.696], [-1.826, 0.953, 12.79], [-4.677, 6.9, 12.927], [-8.62, 3.174, 13.029], [-1.802, 4.679, 13.139], [-7.878, 6.366, 13.243], [-3.178, 2.792, 13.579], [-7.841, 1.962, 13.735], [-3.335, 6.537, 13.809], [-5.816, 0.285, 13.732], [-9.219, 4.288, 14.08], [-5.558, 3.354, 15.08], [-9.042, 7.207, 15.212], [-1.618, 1.135, 15.433], [-7.032, 5.621, 15.505], [-1.882, 4.667, 15.562], [-6.827, 1.158, 15.955], [-3.309, 2.806, 16.04], [-6.158, 4.442, 16.142], [-0.312, 0.565, 16.207], [-3.216, 6.58, 16.347], [-9.353, 4.803, 16.405], [-4.582, 0.903, 16.192], [-9.118, 1.638, 17.017], [-4.889, 4.999, 16.999], [-7.158, 3.506, 17.051], [-0.894, 6.811, 17.158], [-4.425, 10.178, 19.336], [-3.574, 7.614, 19.323], [-2.614, 12.167, 19.315], [-7.079, 10.938, 19.2], [-6.178, 8.137, 19.306], [-5.228, 12.927, 19.189], [-9.742, 11.585, 19.349], [-8.865, 8.909, 19.196], [-7.93, 13.628, 19.295], [-11.528, 9.606, 19.3], [-10.601, 6.809, 19.252], [-5.578, 11.384, 21.347], [-4.69, 8.642, 21.426], [-3.802, 13.389, 21.361], [-8.186, 12.019, 21.378], [-7.342, 9.349, 21.329], [-6.423, 6.571, 21.374], [-10.858, 12.735, 21.396], [-9.963, 9.973, 21.383], [-9.092, 7.314, 21.338], [-2.913, 10.672, 21.414], [-11.727, 7.952, 21.376], [-4.398, 10.221, 23.556], [-3.516, 7.508, 23.556], [-2.634, 12.257, 23.556], [-7.045, 10.9, 23.556], [-6.163, 8.186, 23.556], [-5.28, 12.935, 23.556], [-9.692, 11.578, 23.556], [-8.809, 8.864, 23.556], [-7.927, 13.614, 23.556], [-11.456, 9.543, 23.556], [-10.574, 6.829, 23.556], [-5.574, 11.352, 25.711], [-4.692, 8.638, 25.711], [-3.81, 13.388, 25.711], [-8.221, 12.031, 25.711], [-7.339, 9.317, 25.711], [-6.457, 6.603, 25.711], [-10.868, 12.709, 25.711], [-9.986, 9.995, 25.711], [-9.104, 7.282, 25.711], [-2.928, 10.674, 25.711], [-11.75, 7.96, 25.711]]}, "structure_relaxed_by_DFT": {"cell_angstrom": [[0.0, 7.463, 0.0], [-9.705, 0.0, 0.0], [0.0, 0.0, 31.211]], "elements": ["O", "O", "O", "O", "O", "La", "La", "Si", "Si", "La", "La", "O", "O", "O", "O", "O", "O", "O", "O", "O", "O", "La", "La", "Si", "Si", "La", "La", "O", "O", "O", "O", "O", "O", "O", "O", "O", "O", "La", "La", "Si", "Si", "La", "La", "O", "O", "O", "O", "O", "O", "O", "O", "O", "O", "La", "La", "Si", "Si", "La", "La", "O", "O", "O", "O", "O", "Os", "Os", "Os", "Os", "Os", "Os", "Os", "Os", "Os", "Os", "Os", "Os", "Os", "Os", "Os", "Os", "Os", "Os", "Os", "Os", "Os", "Os", "Os", "Os", "Os", "Os", "Os", "Os", "Os", "Os", "Os", "Os", "Os", "Os", "Os", "Os", "Os", "Os", "Os", "Os", "Os", "Os", "Os", "Os"], "positions_angstrom": [[-1.15, 0.616, 5.5], [-4.599, 3.894, 5.762], [-7.136, 2.738, 5.928], [-2.465, 5.598, 6.047], [-7.154, 6.542, 6.165], [-2.511, 2.685, 6.361], [-8.574, 0.905, 6.425], [-1.699, 6.926, 6.542], [-5.698, 3.066, 6.633], [-8.412, 4.7, 6.858], [-4.842, 6.151, 6.825], [-0.263, 2.878, 7.126], [-4.922, 1.775, 7.206], [-0.341, 6.518, 7.402], [-2.771, 0.322, 7.454], [-6.142, 4.211, 7.765], [-2.663, 3.203, 8.635], [-6.057, 7.144, 8.937], [-8.469, 0.986, 8.927], [-3.936, 5.603, 9.116], [-8.627, 4.664, 9.195], [-3.975, 1.092, 9.443], [-0.358, 2.798, 9.576], [-3.194, 4.318, 9.734], [-7.126, 0.577, 9.789], [-0.274, 6.537, 9.946], [-6.35, 4.889, 10.086], [-1.666, 0.945, 10.34], [-6.379, 1.868, 10.385], [-1.83, 4.703, 10.556], [-4.241, 3.455, 10.637], [-7.688, 6.955, 10.896], [-4.101, 0.514, 11.83], [-7.555, 4.017, 12.106], [-0.234, 2.716, 12.158], [-5.377, 5.558, 12.319], [-0.446, 6.53, 12.372], [-5.436, 2.592, 12.679], [-1.828, 0.941, 12.776], [-4.675, 6.877, 12.912], [-8.608, 3.154, 13.008], [-1.78, 4.668, 13.116], [-7.858, 6.351, 13.235], [-3.168, 2.794, 13.55], [-7.824, 1.941, 13.708], [-3.328, 6.514, 13.79], [-5.814, 0.268, 13.716], [-9.204, 4.272, 14.059], [-5.563, 3.365, 15.064], [-9.024, 7.223, 15.21], [-1.608, 1.138, 15.434], [-7.024, 5.63, 15.517], [-1.875, 4.679, 15.532], [-6.816, 1.156, 15.929], [-3.315, 2.824, 15.979], [-6.155, 4.44, 16.143], [-0.299, 0.568, 16.208], [-3.197, 6.59, 16.307], [-9.336, 4.828, 16.363], [-4.569, 0.908, 16.146], [-9.114, 1.628, 17.05], [-4.881, 4.981, 17.012], [-7.152, 3.504, 17.064], [-0.883, 6.821, 17.168], [-4.409, 10.162, 19.333], [-3.575, 7.614, 19.302], [-2.619, 12.151, 19.323], [-7.067, 10.92, 19.212], [-6.165, 8.109, 19.296], [-5.248, 12.933, 19.202], [-9.755, 11.59, 19.326], [-8.861, 8.895, 19.219], [-7.92, 13.621, 19.288], [-11.522, 9.606, 19.31], [-10.593, 6.787, 19.261], [-5.581, 11.367, 21.339], [-4.691, 8.624, 21.398], [-3.813, 13.399, 21.35], [-8.202, 12.021, 21.367], [-7.338, 9.323, 21.319], [-6.446, 6.58, 21.359], [-10.86, 12.709, 21.37], [-9.965, 9.986, 21.378], [-9.098, 7.286, 21.328], [-2.929, 10.66, 21.383], [-11.74, 7.942, 21.363], [-4.414, 10.213, 23.491], [-3.532, 7.5, 23.491], [-2.65, 12.249, 23.491], [-7.061, 10.892, 23.491], [-6.179, 8.178, 23.491], [-5.297, 12.927, 23.491], [-9.708, 11.57, 23.491], [-8.826, 8.856, 23.491], [-7.943, 13.606, 23.491], [-11.472, 9.535, 23.491], [-10.59, 6.821, 23.491], [-5.591, 11.344, 25.647], [-4.708, 8.63, 25.647], [-3.826, 13.379, 25.647], [-8.238, 12.022, 25.647], [-7.355, 9.309, 25.647], [-6.473, 6.595, 25.647], [-10.884, 12.701, 25.647], [-10.002, 9.987, 25.647], [-9.12, 7.273, 25.647], [-2.944, 10.666, 25.647], [-11.766, 7.952, 25.647]]}, "run_times": ["search of a film's placings with PET-MAD (108 atoms): 104 s on 16 vCPUs (AMD EPYC).", "r²SCAN+rVV10 relaxation of a slab, 5 runs (44 to 108 atoms): 52 to 449 s each on 16 vCPUs (AMD EPYC, Intel Xeon).", "r²SCAN+rVV10 levels of a slab (108 atoms): 90 s on 16 vCPUs (AMD EPYC)."]}